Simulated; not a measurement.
{"formula": "FrAgPaS3", "space_group": "Cmcm", "property": "electric field gradients and quadrupole couplings", "method": {"name": "r²SCAN+rVV10", "program": "dft", "known_error": "In our tests on 74 crystals, none a known magnet or with a U, 83 quadrupole couplings lay typically 10% from the measured ones, but small ones can be far off, and in four salts with nearly degenerate d orbitals Fe's Mössbauer splittings were mostly 1.6 to 3 times too large."}, "notes": ["The gradients are for atoms at rest. Vzz is the tensor's principal value of largest size. A coupling is the size of eQVzz/h, for the isotope's tabulated quadrupole moment Q (Stone, IAEA, INDC(NDS)-0833, 2021). A site's number counts its element's sites in the structure's order.", "Spin–orbit coupling is left out, which can move the gradients at and beside Pa. In our tests it moved some heavy elements' by next to nothing, and Bi's in Bi₂Se₃ by over half.", "We haven't compared a gradient at Fr with measurement, so the known error doesn't cover it.", "The gradients are those of the magnetic state, whose order, uneven filling of the orbitals or slight distortion can give a site a gradient or an asymmetry that the structure's symmetry forbids. Where it makes a site's atoms differ, the largest is given. An NQR line leaves out the hyperfine field of that order, which would split it.", "The remaining notes are on the crystal's structure and ground state.", "Nearly all the compounds of Fr from which the hull is built are copies of like elements' compounds, so a missing competing phase is likelier than usual.", "Few compounds of Pa have been made, so a missing competing phase is likelier than usual.", "A partly filled 5f shell has several states in r²SCAN, and a calculation can end in one that is up to 0.1 eV per atom above the lowest, with another gap and another ranking of the magnetic orders.", "r²SCAN puts the filled 5f levels of protactinium too high and the empty ones too low, so the real gap may be much wider than r²SCAN's.", "With spin–orbit coupling a gap in r²SCAN+rVV10 is usually too narrow, so it needn't be nearer the real one than the gap without.", "r²SCAN+rVV10 can choose the wrong magnetic order, or give one to a crystal that really has none."], "caution": "Some of these results are doubtful; see the notes after them.", "values": {"sites": {"Fr": {"Vzz_1e21_V_per_m2": 18.2, "asymmetry": 0.16}, "Ag": {"Vzz_1e21_V_per_m2": -3.94, "asymmetry": 0.5}, "Pa": {"Vzz_1e21_V_per_m2": null}, "S1": {"Vzz_1e21_V_per_m2": -3.41, "asymmetry": 0.9, "Vzz_axis": "along c", "isotope": "33S", "quadrupole_coupling_size_MHz": 5.73, "highest_NQR_line_MHz": 3.23}, "S2": {"Vzz_1e21_V_per_m2": 5.3, "asymmetry": 0.09, "Vzz_axis": "towards a neighbouring Ag", "isotope": "33S", "quadrupole_coupling_size_MHz": 8.9, "highest_NQR_line_MHz": 4.46}}}, "structure": {"cell": {"a": 4.162, "b": 15.401, "c": 10.63}, "sites": [["Fr", "4c", 0, 0.2589, 0.25], ["Ag", "4c", 0, 0.5443, 0.25], ["Pa", "4a", 0, 0, 0], ["S", "4c", 0, 0.9469, 0.25], ["S", "8f", 0, 0.3842, 0.5393]], "relaxed_in": "r²SCAN+rVV10", "starting_structure": "a guess, made by putting other elements into another crystal's structure, with its cell estimated from like compounds, by learned potentials and a fit to DFT's volumes"}, "ground_state": {"method": "r²SCAN+rVV10", "program": "dft", "energy_above_hull_meV_per_atom": 48, "magnetic_order": "antiferromagnetic"}, "notes_on_the_results": {"notes": ["In 10²¹ V/m², Vzz comes out as −14.0 (asymmetry 0.83) at Pa. That isn't given as a value, since the f shell may be partly filled, and this calculation can't be relied on for which of its orbitals are filled.", "By Löwdin's projections, S1's p orbital along the axis of Vzz holds 1.55 electrons, and the two across it 1.61 each on average; S2's p orbital along the axis of Vzz holds 1.56 electrons, and the two across it 1.60 each on average. These counts move charge from anions to cations, so they compare only between sites with like neighbours, and to about 0.03 electron. In our tests an imbalance of under 0.2 electron followed the gradient poorly.", "Where the asymmetry is near 1, Vzz's sign and axis say little.", "The remaining notes are on the crystal's structure and ground state.", "The ground state's moments on protactinium are the spins alone, without the orbital moments that spin–orbit coupling brings. The real moments on protactinium, and their order, may be quite different, or they may vanish.", "The ground state's band edges weren't searched for again with spin–orbit coupling, so its gap with that may be too wide."]}, "run_times": {"this_property": ["r²SCAN+rVV10 single point with electric field gradients (24 atoms, 60 k-points, spin-polarised): 9.2 min on 16 vCPUs (Intel Xeon).", "r²SCAN+rVV10 single point (24 atoms, 60 k-points, spin-polarised): 8.6 min on 16 vCPUs (Intel Xeon).", "Together these used 4.7 vCPU-hours."]}}